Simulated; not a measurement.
{"formula": "CrRuRhSi", "space_group": "F-43m", "property": "Bader charges", "method": {"name": "r²SCAN, with Bader's analysis of the density", "program": "our DFT code", "known_error": "In our tests on over 100 crystals, our DFT code's and VASP's mean charges of an element differed by 0.01 e in the median, and by about 0.3 e at most, in perchlorates, where our DFT code's match a calculation with all the electrons."}, "notes": ["A Bader charge is not an oxidation state: in a salt it's usually smaller, and in an alloy it also counts how the atoms share the space.", "Our own script averages the atoms' charges, and gives any maximum of the density on a bond between two like atoms of a non-metal or metalloid to those atoms.", "Electrons between the atoms, as in an electride, count as an atom's unless the density has a maximum there.", "The remaining notes are on the crystal's structure and ground state.", "r²SCAN puts the magnetic metals Cr, Fe and Co too low in energy beside many of their compounds, so one that has been made can seem unstable, most of all where that element is among its competing phases.", "r²SCAN can give a metal moments that are too large, or that the real one lacks, and can choose the wrong order."], "caution": "The crystal's structure or ground state is in some doubt; see the notes after the results.", "values": {"mean_charges_e": {"Cr": 0.96, "Ru": -0.67, "Rh": -0.77, "Si": 0.48}, "mean_basin_volumes_Å3": {"Cr": 9.1, "Ru": 15.8, "Rh": 15.7, "Si": 11.2}}, "structure": {"cell": {"a": 5.919}, "sites": [["Cr", "4a", 0, 0, 0], ["Ru", "4c", 0.25, 0.25, 0.25], ["Rh", "4d", 0.75, 0.75, 0.75], ["Si", "4b", 0.5, 0.5, 0.5]], "relaxed_in": "r²SCAN", "starting_structure": "a calculated one from the Alexandria database"}, "ground_state": {"method": "r²SCAN", "program": "our DFT code", "energy_above_hull_meV_per_atom": 65, "magnetic_order": "antiferromagnetic"}, "notes_on_the_results": {"notes": ["The remaining notes are on the crystal's structure and ground state.", "In its magnetic order, a distortion shifts atoms by up to 0.05 Å, which is averaged out in the structure that is given."]}, "run_times": {"this_property": ["Our DFT code, r²SCAN single point with Bader charges (16 atoms, 1,024 k-points, spin-polarised): 1.7 min on 16 vCPUs (Intel Xeon)."]}}